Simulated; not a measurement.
{"film": "NiSi", "face": "NiSi(111)", "precursor": "NiCp(NO)", "co_reactants": ["SiH3CH3"], "abbreviations": {"CpH": "cyclopentadiene, C5H6", "Cp": "cyclopentadienyl, C5H5"}, "about": "A calculated cycle of thermal atomic layer deposition (ALD), in growth on one face of the film itself, so it says nothing of nucleation on another material. Its values are calculated, and use a measurement only where they say so. The precursor and the process may never have been tried, and volatility wasn't calculated. * marks an adsorbed species, (g) a gas and (s) a solid. Formulas show which atoms are joined, and no multiple bonds.", "caveat": "In rev-vdW-DF2's tests of this slab with Cl, CO and an adatom, a finer k-mesh than the energies' moved an energy of adsorption by up to 0.01 eV (0.8%), a wider cell (where the site was the same) by 0.009 eV (0.7%), and more held layers by 0.03 eV (2.3%), where the percentages are of those energies' mean size.", "series": ["Thermal ALD on NiSi(111) with SiH3CH3, in which the metal's precursor changes", "Thermal ALD on NiSi(111) from NiCp(NO), in which the co-reactant changes", "Thermal ALD from NiCp(NO) and SiH3CH3, in which the film or its face changes"], "conditions": "NiCp(NO) at 10 Pa for 2 s, then SiH3CH3 at 100 Pa for 10 s, each followed by 5 s in vacuum.", "method": {"slab": "The slab was cut from the crystal at rev-vdW-DF2's lattice (a = 5.156, b = 3.364, c = 5.600 Å), and is 8.2 Å thick, with its lowest 57% of atoms held and Ni and Si outermost. In rev-vdW-DF2 it had the lowest surface energy, by only 1 to 3%, of 39 endings of 9 low-index faces that aren't polar, each in its smallest cell, at chemical potentials midway between those of the film's equilibria with its two neighbouring solids.", "dft": "Plane-wave PAW DFT in our DFT code. Each adsorbed fragment and each step was calculated alone on a slab about 11 to 14 Å wide. Learned potentials proposed poses and paths, and rev-vdW-DF2 gave the structures and the adsorbates' harmonic vibrations. r²SCAN+rVV10, optB88-vdW and RPBE are single points on those. optB88-vdW is close kin to rev-vdW-DF2, so their agreement shows little. RPBE has no dispersion, and can leave a molecule unbound on those structures, which acts as a false barrier to its landing, so its kinetics means little for bulky precursors.", "network": "The steps were listed by rule: the loss of each ligand, the scissions of small fragments, chosen transfers of H and of ligands, and the ways to volatile products. A step outside that list may be faster. A metal complex or silane that any of our cycles doses is taken only in the pose in which it lands, even where a step makes it on the face. Some have a form that is lower by 0.2 to about 2 eV, so such a step can be far too slow. A larger ligand breaks down only by the one or two routes that a rough search with the learned potential PET-MAD found easiest, and takes H in one order. That choice matters: for one Ru precursor, adding other cycles' carbon fragments cut the growth 7 to 600 times, and the precursor's own deposition thousands of times.", "rates": "Harmonic transition-state theory, on the adsorbates' own modes less a saddle's lowest, with those under 50 cm⁻¹ raised to that, and ideal gases with their full entropy. There's no tunnelling, and equivalent paths count once. Diffusion and a molecule's landing in its adsorbed state are assumed to have no barrier. An atom joins or leaves a solid, with no barrier, as a bare adatom. On a flat face a lone one usually lies well above the solid, so the last ligand may leave more easily at a real step or island. A metal atom can also do so with one of the face's O, as at a kink, and in a further run with one halogen. Either can give etching, which may or may not be real. Where DFT's layers of a compound film's own elements, or of Al or Zn, gather into islands, atoms also pass straight between those and the solids, which can speed etching as well as growth, though a step's values are a lone adatom's. Other atoms first have to leave theirs.", "simulation": "Our own mean-field rate equations, with 15 sites a nm² and nothing fitted to measurements, ran from the clean face for up to 100 cycles. Residues can go on building up for thousands, so even a growth that isn't marked as still changing may later fall, or stop. By-products never return, one with a metal, Si or B but no C or H leaves no faster than its vapour pressure in that functional allows (where it isn't also a reactant, and the calculated solids and 100 Pa of O2 can make it up; RPBE's is often many powers of ten above the others', and can give false etching), and the face keeps its structure. In a cycle, residues stay on top and block the face, and a solid that their chemical potentials favour is only noted. The precursor was also run by itself, on the steps that all its cycles on this face share, and once more with its metal's carbides, nitrides, oxides and phosphides free to grow and one atomic layer of the film within reach. Any carbon of its own can also become graphite, with no barrier, in a third such run, and in no other. In those three its own O, and its N except on a nitride, are crowded as its other fragments are. No other solid has a surface of its own, so the model can miss the growth of an oxide that ends a real window. The cycles ended sooner only where they repeated exactly, or were very slow to integrate. Any others are marked as still changing if their deposit varied by over 5% plus 0.005 atoms a nm² in the last 30, unless they swing. A swing's mean can depend on the time steps. The metal and each calculated compound of the film's two elements can grow, with no barrier to nucleation or to mixing, though a bare metal atom reaches a compound only through its pure solid, and one atomic layer of the earlier film can react in each cycle, or in the whole of a reactant's run by itself. Many windows rest on that depth. Si or B that nothing takes up stays adsorbed, so its dose limits itself by assumption. Bare foreign adatoms that are under 1e-20 a site name no solid, unless the face also holds islands of them, or bare carbon chains.", "crowding": "A fragment's binding weakens as in DFT's layers of it, or of one with the same two or more atoms other than H, and steeply beyond the densest, which a small cell can make too sharp for a large ligand. Any other, and NH3, is raised by the layer's spreading pressure times its van der Waals footprint, and if it's volatile by at most its binding. Any attraction in DFT's layers is left out, unless single atoms gather into islands. A gas with a calculated vapour pressure counts as volatile above 1e-4 Pa, a sharp switch that can itself start or stop the growth. Only this cycle's own layers lend their curves, so another cycle on this face may crowd the same fragment differently. A molecule that may lie on top of the layer takes almost no room, so one that evaporates slowly can pile up past a layer. A metal complex's saddle is raised as its reactants are, and any other by the mean of its two sides. There are no hydrogen bonds between unlike species, so NH3 and H2O are hindered too much. In 5678 of our rev-vdW-DF2 calculations of a fragment or a saddle in a layer of another, made after this rule was chosen, the mean rise was 0.52 eV, and 0.80 eV by this rule, whose mean error was 0.50 eV (77% of the rises' mean size). 40% of those layers were of O, CO, Cl or F, and 75% on pure metals. A full layer can jam, since a step's products need their whole size in it, which can give a false lack of growth. Growth can be very sensitive to those sizes: making one residue 7% smaller cut one cycle's a hundredfold, and giving fragments that differ only in H their own sizes, in place of one, moved some onsets by over 200 K, in several functionals alike. The model also assumes that H crowds only H, that bare metal atoms crowd only each other, that a co-reactant's own O, N, halogen, Si, B, Al or Zn species crowd only each other (but for O beside a halide or oxide precursor), and that all the rest crowd each other. In DFT's layers those groups do crowd each other. The assumption stands in for a real layer's defects and for reactions on top of it, so the groups' amounts can add up to more than a real face holds. One further run has a single group. Where a layer was calculated in two cells, and its lone fragment binds more strongly in the wider one than in the narrower, that gain counts as part of the crowding here, also for the fragments that take its curve, and so isn't in the printed steps."}, "checks_against_measurements": ["This model missed our pass mark against published processes (70% of each outcome right, and temperatures within 50 K, better than guessing their median and 75% in order). So did an earlier version, whose cases guided its changes. It ran at its own doses, on flat faces, and is fitted to no case, but wasn't built blind to any. Growth counted, self-limited or not, at any temperature that the paper tried, unless one foreign solid stayed favoured. The figures are rev-vdW-DF2's. Its new cases are too few for a pass. Of 6 processes that grew the metal, it grew it in 3, but all of those are just old cases with one more dose. In 6 that grew an oxide or a nitride, it grew no metal, but nothing else either. For 7 precursors, its temperatures of decomposition were a mean 219 K from the published ones (42% of the absolute temperature; +162 K with its sign), or 120 K (23%; +40 K) if their carbon can become graphite, against 85 K for guessing their median. Many of the published ones are only upper bounds, and one is disputed. On the old cases, which are no test of the changes, it grew the metal in 19 of the 24 that did (RPBE in 4, and rev-vdW-DF2 in 2 if every adsorbate crowds every other), and wrongly in 3 of the 11 that didn't. It was off by 78 K (16%; +58 K) in 18 lowest reported temperatures of growth, against 47 K for guessing, and by 267 K (50%; +255 K) in 8 of decomposition, or 126 K (24%; +37 K) with graphite, against 86 K. Temperatures outside 50 to 650 °C count as those ends, and without graphite 9 of the 15 precursors didn't decompose below 650 °C. Most of the processes that grew the metal burn the ligands of Ru, Rh or Ir, and none confirms the model's growth from a chloride, or of a silicide or an aluminide.", "Against the tabulated enthalpies of 26 whole reactions of 12 precursors (halides, carbonyls and RuO₄), for each molecule of precursor, the mean absolute error was 1.57 eV (47% of the mean size) in rev-vdW-DF2, 1.59 (47%) in r²SCAN+rVV10, 1.94 (57%) in optB88-vdW and 1.76 (52%) in RPBE. Every one was too far uphill in every method, so the methods' spread doesn't show this error. VASP repeated three of them in all but RPBE, and was a further 0.05 to 0.36 eV uphill (2% to 13% of the error). In rev-vdW-DF2, 93 differences between them of over 0.3 eV (5.1 on average) were 15% off, and 95% had the right sign. So rev-vdW-DF2 missed our pass mark (0.5 eV and 15%). For 3 that burn two precursors' ligands, the mean absolute error was 5.53 eV (8.9% of the mean size) in rev-vdW-DF2, 4.46 (7.1%) in r²SCAN+rVV10, 5.67 (9.1%) in optB88-vdW and 4.88 (7.8%) in RPBE. So rev-vdW-DF2 missed our pass mark (the same).", "Against 15 barriers of small molecules on Ru, Rh, Ir and NiAl, derived from measurements (three are those of functionals that match molecular beams, one of them RPBE), the mean absolute error was 0.41 eV (46% of the mean size) in rev-vdW-DF2, 0.50 (55%) in r²SCAN+rVV10, 0.35 (39%) in optB88-vdW and 0.16 (18%) in RPBE. On average rev-vdW-DF2 put the 7 from the gas 0.56 eV (77%) too low, the 5 splittings on the surface 0.29 eV (31%) too low and the 3 recombinations 0.28 eV (22%) too high. In rev-vdW-DF2, 29 differences between them of over 0.2 eV (0.87 on average) were 58% off, and 86% had the right sign. So rev-vdW-DF2 missed our pass mark (0.2 eV and 25%, with differences under 50% off and 85% right in sign). RPBE met it. Trends between faces are barely tested. No measured case had a halogen, a precursor or a large ligand, or was on Mo or a silicide.", "Against 9 binding energies of H, O and small molecules on Ru, Rh and Ir, derived from measurements, the mean absolute error was 0.33 eV (29% of the mean size) in rev-vdW-DF2, 0.49 (43%) in r²SCAN+rVV10, 0.33 (29%) in optB88-vdW and 0.29 (25%) in RPBE. In rev-vdW-DF2, all of them were too strong. RPBE's error is mostly that of NH₃ and two alkanes, which it binds too weakly or not at all. In rev-vdW-DF2, 7 differences between them of over 0.2 eV (0.61 on average) were 25% off, and 100% had the right sign. So rev-vdW-DF2 missed our pass mark (0.2 eV and 25%, with differences under 50% off and 85% right in sign). Trends between faces are barely tested. No measured case had a halogen, a precursor or a large ligand, or was on Mo or a compound."], "this_network": {"fragments": 74, "steps": {"with a saddle": 105, "with no saddle on their lowest proposed path": 2, "with an estimated top": 1}, "layers": 22}, "how_steps_are_given": "Each functional's list is the reaction energy and the barrier (electronic, in eV), and log10 of the rate constant per second at 200, 300 and 400 °C. All are for the bare face, and count from reactants that lie apart, so crowding changes them. A rate is the constant times each reactant's coverage, and a landing's is for one site at its dose's pressure. The bonds and the prefactor are rev-vdW-DF2's, and the prefactor goes with the electronic barrier at 300 °C. The lists of fastest steps rank only scissions, chosen transfers and desorption, and not additions or most other reverse steps, which may be faster.", "cycle": {"simulation": "rev-vdW-DF2's at 600 °C", "outcome": "self-limited growth, off the film's composition, with solid C favoured", "its mean cycle's balance for each Ni atom, to two figures, without traces but with side reactions, which an endless supply of gas can make huge": "NiCp(NO)(g) + 2 SiH3CH3(g) → NiSi2(s) + 0.27 CpH(g) + C2H2(g) + 0.68 HCN(g) + 0.99 CO(g) + 3.4 H2(g) + 0.16 N2(g) + 2 CH3(g)", "route": "One closed route along that cycle's net flows, for one unit of NiSi2. Others run beside it, so its net reaction needn't be the balance.", "net": {"reaction": "NiCp(NO)(g) + 2 SiH3CH3(g) → NiSi2(s) + 1/3 CpH(g) + 2/3 C2H2(g) + HCN(g) + CO(g) + 10/3 H2(g) + 2 CH3(g)", "electronic energy, and free energy at 200, 300 and 400 °C with each gas at 1 bar, in eV": {"rev-vdW-DF2": [4.77, 0.72, 0.0, -0.73], "r²SCAN+rVV10": [4.53, 0.49, -0.24, -0.97], "optB88-vdW": [4.77, 0.72, 0.0, -0.74], "RPBE": [4.65, 0.61, -0.12, -0.85]}, "agreement": "The functionals disagree on the sign at 300 °C, where they differ by up to 0.24 eV.", "by_other_methods": {"about": "Enthalpy at 298 K, partly from measurement. The gases and the solid's free atoms are in each method, in Gaussians, with rev-vdW-DF2's vibrations. The atoms condense by their elements' measured enthalpies of sublimation (CRC Handbook, 2000), and a compound forms from its elements in rev-vdW-DF2. It has no spin–orbit coupling, whose lowering of a heavy atom would put deposition further downhill. No rate or simulation uses it. Against the tabulated enthalpies of 12 reductions of gaseous halides and oxides by H₂, the mean absolute error was 0.46 eV (20% of the mean size) in ωB97M-V, 0.55 (23%) in ωB97M(2) and 0.35 (15%) in CCSD(T). So ωB97M-V missed our pass mark (0.5 eV and 15%). On the 26 reactions by which the slabs' methods were checked, the mean absolute error was 0.72 eV (21% of the mean size) in ωB97M-V, 0.85 (25%) in ωB97M(2) and 0.32 (9.4%) in CCSD(T). On the 3 that burn ligands, the mean absolute error was 1.68 eV (2.7% of the mean size) in ωB97M-V, 1.68 (2.7%) in ωB97M(2) and 0.32 (2.1%) in CCSD(T) (on the 1 that gave a value). No scored case had Rh or Ir. The double hybrid ωB97M(2) can break down on Ni and Co complexes: it gives 4.0 eV for Ni(CO)4 → Ni + 4 CO, over twice CCSD(T)'s 1.9. No scored case had Co.", "enthalpy_at_25_°C_eV": {"CCSD(T)": 3.27, "ωB97M-V": 2.44, "ωB97M(2)": 4.13}}}, "doses": [{"dose": "NiCp(NO)", "sum": "NiCp(NO)(g) + 7/3 Si* → NiSi2(s) + 1/3 cyclo[CH(Si)CHCHCHCH]* + 2/3 C2H2(g) + HCN(g) + CO(g) + 1/2 H2(g)", "steps": [{"step": "NiCp(NO)(g) → NiCp(NO)*", "rev-vdW-DF2": [-2.77, 0.0, 3.8, 3.8, 3.7], "r²SCAN+rVV10": [-3.27, 0.0, 3.8, 3.8, 3.7], "optB88-vdW": [-2.86, 0.0, 3.8, 3.8, 3.7], "RPBE": [-1.33, 0.0, 3.8, 3.8, 3.7]}, {"step": "NiCp(NO)* → Ni(Cp)* + NO*", "rev-vdW-DF2": [-0.96, 0.27, 10.0, 10.4, 10.8], "r²SCAN+rVV10": [-1.04, 0.36, 9.0, 9.6, 10.1], "optB88-vdW": [-0.95, 0.28, 9.8, 10.3, 10.7], "RPBE": [-0.72, 0.31, 9.5, 10.1, 10.5], "bonds_at_the_saddle": "Ni–N 2.27 Å", "log10_prefactor": 12.8}, {"step": "Ni(Cp)* → Ni* + (Cp)*", "rev-vdW-DF2": [-0.29, 1.06, 1.6, 3.6, 4.9], "r²SCAN+rVV10": [-0.38, 1.1, 1.3, 3.3, 4.7], "optB88-vdW": [-0.23, 1.04, 1.9, 3.8, 5.2], "RPBE": [-0.02, 1.24, -0.3, 2.0, 3.6], "bonds_at_the_saddle": "Ni–C 2.95 Å", "log10_prefactor": 12.9}, {"step": "(Cp)* → cyclo[CCHCHCHCH]* + H*", "times": "2/3", "rev-vdW-DF2": [0.35, 1.64, -2.6, 0.2, 2.2], "r²SCAN+rVV10": [0.31, 1.68, -3.1, -0.1, 1.9], "optB88-vdW": [0.28, 1.65, -2.8, 0.1, 2.1], "RPBE": [0.14, 1.78, -4.1, -1.0, 1.1], "bonds_at_the_saddle": "C–H 1.87 Å", "log10_prefactor": 14.6}, {"step": "(Cp)* + Si* → cyclo[CH(Si)CHCHCHCH]*", "times": "1/3", "rev-vdW-DF2": [0.59, 0.95, 3.8, 5.6, 6.9], "r²SCAN+rVV10": [0.7, 1.14, 1.8, 4.0, 5.5], "optB88-vdW": [0.51, 0.9, 4.4, 6.1, 7.3], "RPBE": [0.54, 0.79, 5.6, 7.1, 8.1], "bonds_at_the_saddle": "Si–C 2.34 Å", "log10_prefactor": 14.0}, {"step": "cyclo[CCHCHCHCH]* → cyclo[CCCHCHCH]* + H*", "times": "2/3", "rev-vdW-DF2": [-0.51, 0.87, 5.7, 7.0, 7.9], "r²SCAN+rVV10": [-0.6, 0.93, 5.0, 6.5, 7.5], "optB88-vdW": [-0.53, 0.92, 5.1, 6.6, 7.6], "RPBE": [-0.54, 0.88, 5.5, 6.8, 7.8], "bonds_at_the_saddle": "C–H 1.49 Å", "log10_prefactor": 14.6}, {"step": "cyclo[CCCHCHCH]* → CHCHCHCC*", "times": "2/3", "rev-vdW-DF2": [0.7, 2.16, -9.4, -5.5, -2.7], "r²SCAN+rVV10": [0.67, 2.22, -10.1, -6.0, -3.2], "optB88-vdW": [0.69, 2.11, -8.9, -5.1, -2.4], "RPBE": [0.99, 2.29, -10.8, -6.7, -3.7], "bonds_at_the_saddle": "C–C 2.09 Å", "log10_prefactor": 13.5}, {"step": "CHCHCHCC* → CHCHCH* + C2*", "times": "2/3", "rev-vdW-DF2": [-0.01, 1.52, -3.0, -0.2, 1.7], "r²SCAN+rVV10": [-0.2, 1.47, -2.4, 0.2, 2.1], "optB88-vdW": [-0.03, 1.54, -3.2, -0.4, 1.6], "RPBE": [-0.01, 1.61, -3.9, -1.0, 1.1], "bonds_at_the_saddle": "C–C 2.18 Å", "log10_prefactor": 13.2}, {"step": "CHCHCH* → C2H2* + CH*", "times": "2/3", "rev-vdW-DF2": [0.18, 1.6, -3.5, -0.6, 1.4], "r²SCAN+rVV10": [0.06, 1.6, -3.4, -0.6, 1.4], "optB88-vdW": [0.27, 1.67, -4.2, -1.2, 0.9], "RPBE": [0.25, 1.78, -5.3, -2.2, 0.1], "bonds_at_the_saddle": "C–C 2.24 Å", "log10_prefactor": 13.5}, {"step": "C2H2* → C2H2(g)", "times": "2/3", "rev-vdW-DF2": [2.81, 2.81, -11.8, -6.8, -3.2], "r²SCAN+rVV10": [3.17, 3.17, -15.7, -9.9, -5.9], "optB88-vdW": [2.72, 2.72, -10.8, -5.9, -2.5], "RPBE": [2.24, 2.24, -5.7, -1.7, 1.1], "log10_prefactor": 18.0}, {"step": "C2* → 2 C*", "times": "2/3", "rev-vdW-DF2": [0.35, 1.96, -7.2, -3.6, -1.1], "r²SCAN+rVV10": [0.06, 2.13, -9.0, -5.1, -2.3], "optB88-vdW": [0.35, 1.92, -6.8, -3.3, -0.8], "RPBE": [0.31, 1.99, -7.5, -3.8, -1.3], "bonds_at_the_saddle": "C–C 2.45 Å", "log10_prefactor": 13.6}, {"step": "NO* → N* + O*", "rev-vdW-DF2": [-2.54, 0.16, 11.7, 11.9, 12.1], "r²SCAN+rVV10": [-2.74, 0.22, 11.0, 11.4, 11.7], "optB88-vdW": [-2.61, 0.11, 12.2, 12.3, 12.5], "RPBE": [-2.57, 0.16, 11.6, 11.9, 12.1], "bonds_at_the_saddle": "N–O 1.80 Å", "log10_prefactor": 13.3}, {"step": "CH* → C* + H*", "times": "2/3", "rev-vdW-DF2": [0.42, 1.76, -4.0, -1.0, 1.2], "r²SCAN+rVV10": [0.24, 1.87, -5.2, -1.9, 0.4], "optB88-vdW": [0.39, 1.78, -4.2, -1.2, 1.0], "RPBE": [0.43, 1.78, -4.2, -1.2, 1.0], "bonds_at_the_saddle": "C–H 1.73 Å", "log10_prefactor": 14.5}, {"step": "C* + N* → CN*", "rev-vdW-DF2": [-0.04, 1.46, -2.2, 0.5, 2.4], "r²SCAN+rVV10": [0.16, 1.75, -5.3, -2.0, 0.2], "optB88-vdW": [0.02, 1.47, -2.3, 0.4, 2.3], "RPBE": [0.02, 1.53, -3.0, -0.2, 1.8], "bonds_at_the_saddle": "C–N 2.06 Å", "log10_prefactor": 13.3}, {"step": "CN* + H* → HCN*", "rev-vdW-DF2": [-0.37, 1.0, 3.0, 4.8, 6.1], "r²SCAN+rVV10": [-0.32, 1.09, 2.1, 4.1, 5.5], "optB88-vdW": [-0.37, 1.05, 2.5, 4.4, 5.8], "RPBE": [-0.4, 1.07, 2.3, 4.3, 5.6], "bonds_at_the_saddle": "C–H 1.97 Å", "log10_prefactor": 13.6}, {"step": "HCN* → HCN(g)", "rev-vdW-DF2": [2.14, 2.14, -4.6, -0.8, 1.9], "r²SCAN+rVV10": [2.41, 2.41, -7.6, -3.2, -0.1], "optB88-vdW": [2.06, 2.06, -3.8, -0.1, 2.5], "RPBE": [1.33, 1.33, 3.9, 6.3, 7.9], "log10_prefactor": 18.0}, {"step": "C* + O* → CO*", "rev-vdW-DF2": [1.06, 2.01, -8.1, -4.3, -1.7], "r²SCAN+rVV10": [1.48, 2.35, -11.7, -7.3, -4.3], "optB88-vdW": [1.08, 2.03, -8.2, -4.5, -1.8], "RPBE": [0.68, 2.07, -8.6, -4.8, -2.1], "bonds_at_the_saddle": "C–O 2.00 Å", "log10_prefactor": 13.4}, {"step": "CO* → CO(g)", "rev-vdW-DF2": [1.01, 1.01, 5.8, 7.6, 8.7], "r²SCAN+rVV10": [1.08, 1.08, 5.2, 7.0, 8.3], "optB88-vdW": [0.98, 0.98, 6.2, 7.8, 9.0], "RPBE": [0.68, 0.68, 9.4, 10.5, 11.2], "log10_prefactor": 16.5}, {"step": "2 H* → H2*", "times": "1/2", "rev-vdW-DF2": [1.15, 1.33, -0.4, 2.0, 3.7], "r²SCAN+rVV10": [1.43, 1.52, -2.3, 0.4, 2.3], "optB88-vdW": [1.15, 1.39, -1.0, 1.5, 3.2], "RPBE": [1.08, 1.35, -0.6, 1.8, 3.5], "bonds_at_the_saddle": "H–H 0.88 Å", "log10_prefactor": 13.7}, {"step": "H2* → H2(g)", "times": "1/2", "rev-vdW-DF2": [0.07, 0.07, 10.9, 10.9, 10.8], "r²SCAN+rVV10": [0.06, 0.06, 11.0, 11.0, 10.9], "optB88-vdW": [0.08, 0.08, 10.7, 10.7, 10.7], "RPBE": [-0.02, 0.0, 11.8, 11.6, 11.4], "log10_prefactor": 11.5}, {"step": "Ni* → Ni(s)", "reaction_energy_eV": {"rev-vdW-DF2": 0.51, "r²SCAN+rVV10": 0.51, "optB88-vdW": 0.49, "RPBE": 0.59}}, {"step": "1/2 Ni(s) + Si* → 1/2 NiSi2(s)", "times": "2", "reaction_energy_eV": {"rev-vdW-DF2": -0.02, "r²SCAN+rVV10": 0.07, "optB88-vdW": -0.04, "RPBE": 0.0}}]}, {"dose": "SiH3CH3", "sum": "1/3 cyclo[CH(Si)CHCHCHCH]* + 2 SiH3CH3(g) → 1/3 CpH(g) + 17/6 H2(g) + 2 CH3(g) + 7/3 Si*", "steps": [{"step": "cyclo[CH(Si)CHCHCHCH]* → (Cp)* + Si*", "times": "1/3", "rev-vdW-DF2": [-0.59, 0.37, 10.1, 10.8, 11.3], "r²SCAN+rVV10": [-0.7, 0.44, 9.3, 10.1, 10.7], "optB88-vdW": [-0.51, 0.39, 9.8, 10.6, 11.1], "RPBE": [-0.54, 0.25, 11.4, 11.8, 12.2], "bonds_at_the_saddle": "Si–C 2.34 Å", "log10_prefactor": 14.0}, {"step": "SiH3CH3(g) → SiH3CH3*", "times": "2", "rev-vdW-DF2": [-0.38, 0.0, 5.1, 5.0, 5.0], "r²SCAN+rVV10": [-0.42, 0.0, 5.1, 5.0, 5.0], "optB88-vdW": [-0.42, 0.0, 5.1, 5.0, 5.0], "RPBE": [0.15, 0.15, 1.3, 1.8, 2.2]}, {"step": "SiH3CH3* → SiH2CH3* + H*", "times": "2", "rev-vdW-DF2": [-1.2, 0.18, 9.9, 10.2, 10.4], "r²SCAN+rVV10": [-1.39, 0.12, 10.5, 10.7, 10.9], "optB88-vdW": [-1.19, 0.28, 8.8, 9.3, 9.6], "RPBE": [-1.16, 0.33, 8.3, 8.9, 9.3], "bonds_at_the_saddle": "Si–H 1.78 Å", "log10_prefactor": 11.8}, {"step": "SiH2CH3* → SiHCH3* + H*", "times": "2", "rev-vdW-DF2": [-0.46, 0.4, 8.7, 9.4, 9.9], "r²SCAN+rVV10": [-0.58, 0.31, 9.7, 10.2, 10.6], "optB88-vdW": [-0.41, 0.54, 7.3, 8.2, 8.9], "RPBE": [-0.43, 0.47, 8.0, 8.8, 9.4], "bonds_at_the_saddle": "Si–H 2.17 Å", "log10_prefactor": 12.9}, {"step": "SiHCH3* → SiCH3* + H*", "times": "2", "rev-vdW-DF2": [-0.91, 0.32, 9.9, 10.4, 10.8], "r²SCAN+rVV10": [-1.14, 0.23, 10.7, 11.1, 11.4], "optB88-vdW": [-0.8, 0.47, 8.2, 9.1, 9.6], "RPBE": [-0.86, 0.33, 9.7, 10.3, 10.7], "bonds_at_the_saddle": "Si–H 1.85 Å", "log10_prefactor": 13.2}, {"step": "(Cp)* + H* → CpH*", "times": "1/3", "rev-vdW-DF2": [0.35, 1.22, 0.4, 2.6, 4.1], "r²SCAN+rVV10": [0.45, 1.38, -1.3, 1.2, 3.0], "optB88-vdW": [0.37, 1.24, 0.2, 2.4, 4.0], "RPBE": [0.32, 1.19, 0.7, 2.9, 4.4], "bonds_at_the_saddle": "C–H 1.46 Å", "log10_prefactor": 13.3}, {"step": "CpH* → CpH(g)", "times": "1/3", "rev-vdW-DF2": [1.98, 1.98, -1.5, 2.1, 4.6], "r²SCAN+rVV10": [2.3, 2.3, -4.9, -0.7, 2.2], "optB88-vdW": [1.89, 1.89, -0.5, 2.9, 5.2], "RPBE": [0.78, 0.78, 11.3, 12.7, 13.1], "log10_prefactor": 19.5}, {"step": "SiCH3* → CH3* + Si*", "times": "2", "rev-vdW-DF2": [-0.27, 1.18, 0.0, 2.1, 3.6], "r²SCAN+rVV10": [-0.33, 1.14, 0.4, 2.5, 3.9], "optB88-vdW": [-0.27, 1.29, -1.2, 1.2, 2.8], "RPBE": [-0.22, 1.28, -1.1, 1.2, 2.9], "bonds_at_the_saddle": "C–Si 2.24 Å", "log10_prefactor": 12.5}, {"step": "CH3* → CH3(g)", "times": "2", "rev-vdW-DF2": [2.92, 2.92, -13.7, -8.6, -5.0], "r²SCAN+rVV10": [2.92, 2.92, -13.7, -8.6, -5.0], "optB88-vdW": [2.9, 2.9, -13.5, -8.4, -4.8], "RPBE": [2.5, 2.5, -9.3, -4.9, -1.8], "log10_prefactor": 17.1}, {"step": "2 H* → H2*", "times": "17/6", "values": "as above"}, {"step": "H2* → H2(g)", "times": "17/6", "values": "as above"}]}]}, "competing_reactions": {"fastest_steps_of_each_reactant_and_ligand": {"NiCp(NO)*": [{"step": "NiCp(NO)* → Ni(Cp)* + NO*", "values": "as above"}, {"step": "NiCp(NO)* → Ni(NO)* + (Cp)*", "note": "Its top is the highest of several saddles.", "rev-vdW-DF2": [-0.54, 1.15, 0.8, 2.9, 4.3], "r²SCAN+rVV10": [-0.52, 1.25, -0.2, 2.0, 3.6], "optB88-vdW": [-0.38, 1.18, 0.5, 2.6, 4.1], "RPBE": [-0.55, 1.53, -3.2, -0.4, 1.5], "bonds_at_the_saddle": "Ni–C 2.55 Å", "log10_prefactor": 13.0}, {"step": "NiCp(NO)* → Ni(cyclo[CCHCHCHCH])(NO)* + H*", "rev-vdW-DF2": [-0.09, 1.66, -3.0, -0.2, 1.8], "r²SCAN+rVV10": [-0.23, 1.68, -3.2, -0.4, 1.6], "optB88-vdW": [-0.08, 1.76, -4.0, -1.1, 1.0], "RPBE": [0.14, 1.93, -5.8, -2.5, -0.2], "bonds_at_the_saddle": "C–H 1.59 Å", "log10_prefactor": 14.4}, {"step": "NiCp(NO)* → NiCp(NO)(g)", "rev-vdW-DF2": [2.77, 2.77, -11.4, -6.4, -2.9], "r²SCAN+rVV10": [3.27, 3.27, -16.7, -10.8, -6.6], "optB88-vdW": [2.86, 2.86, -12.4, -7.2, -3.6], "RPBE": [1.33, 1.33, 3.9, 6.3, 7.9], "log10_prefactor": 17.9}], "SiH3CH3*": [{"step": "SiH3CH3* → SiH3CH3(g)", "rev-vdW-DF2": [0.38, 0.38, 11.1, 11.7, 12.0], "r²SCAN+rVV10": [0.42, 0.42, 10.7, 11.3, 11.7], "optB88-vdW": [0.42, 0.42, 10.7, 11.3, 11.8], "RPBE": [-0.15, 0.0, 13.0, 13.1, 13.1], "log10_prefactor": 15.0}, {"step": "SiH3CH3* → SiH2CH3* + H*", "values": "as above"}, {"step": "SiH3CH3* → SiH3* + CH3*", "rev-vdW-DF2": [-1.2, -2.2, 0.2, 1.9], "r²SCAN+rVV10": [-1.39, 1.28, -1.9, 0.5, 2.1], "optB88-vdW": [-1.2, 1.41, -3.3, -0.7, 1.1], "RPBE": [-1.14, 1.51, -4.4, -1.6, 0.3], "bonds_at_the_saddle": "C–Si 2.21 Å", "log10_prefactor": 11.7}], "(Cp)*": [{"step": "(Cp)* → cyclo[CCHCHCHCH]* + H*", "values": "as above"}, {"step": "(Cp)* → CHCHCHCHCH*", "rev-vdW-DF2": [0.45, 1.62, -3.4, -0.5, 1.6], "r²SCAN+rVV10": [0.36, 1.63, -3.6, -0.6, 1.5], "optB88-vdW": [0.39, 1.65, -3.7, -0.7, 1.4], "RPBE": [0.47, 1.68, -4.0, -1.0, 1.1], "bonds_at_the_saddle": "C–C 2.28 Å", "log10_prefactor": 13.8}], "NO*": [{"step": "NO* → N* + O*", "values": "as above"}, {"step": "NO* → NO(g)", "rev-vdW-DF2": [2.82, 2.82, -12.1, -7.0, -3.4], "r²SCAN+rVV10": [2.98, 2.98, -13.9, -8.5, -4.7], "optB88-vdW": [2.85, 2.85, -12.4, -7.2, -3.6], "RPBE": [1.91, 1.91, -2.4, 1.0, 3.4], "log10_prefactor": 17.8}]}, "the_precursor_alone": {"about": "One dose and purge of the precursor on the clean face at 400 °C, in rev-vdW-DF2's simulation.", "gases_given_off_less_taken_up_per_nm2": {"NiCp(NO)(g)": -7.1, "N2(g)": 3.4, "CpH(g)": 2.5, "H2(g)": 0.68, "C2H2(g)": 0.14}, "left_on_each_nm2": {"O*": 7.1, "Ni*": 2.7, "cyclo[CH(Si)CHCHCHCH]*": 2.5, "cyclo[CCCHCHCH]*": 1.9, "N*": 0.23, "CHCHCH*": 0.14}, "one_of_its_routes": "NiCp(NO)(g) → Ni* + 2/3 CpH(g) + 1/3 cyclo[CCCHCHCH]* + 1/2 N2(g) + O*", "steps": [{"step": "NiCp(NO)(g) → NiCp(NO)*", "values": "as above"}, {"step": "NiCp(NO)* → Ni(Cp)* + NO*", "values": "as above"}, {"step": "Ni(Cp)* → Ni* + (Cp)*", "times": "2/3", "values": "as above"}, {"step": "Ni(Cp)* → Ni(cyclo[CCHCHCHCH])* + H*", "times": "1/3", "rev-vdW-DF2": [-0.15, 1.59, -2.7, -0.2, 1.7], "r²SCAN+rVV10": [-0.31, 1.61, -3.0, -0.4, 1.5], "optB88-vdW": [-0.12, 1.62, -3.1, -0.4, 1.4], "RPBE": [-0.04, 1.89, -6.0, -2.8, -0.6], "bonds_at_the_saddle": "C–H 1.36 Å", "log10_prefactor": 13.8}, {"step": "Ni(cyclo[CCHCHCHCH])* → Ni* + cyclo[CCHCHCHCH]*", "times": "1/3", "rev-vdW-DF2": [0.21, 0.93, 3.7, 5.4, 6.5], "r²SCAN+rVV10": [0.24, 1.13, 1.6, 3.6, 5.0], "optB88-vdW": [0.18, 0.84, 4.7, 6.2, 7.2], "RPBE": [0.15, 0.96, 3.4, 5.1, 6.3], "bonds_at_the_saddle": "Ni–C 2.08 Å", "log10_prefactor": 13.5}, {"step": "cyclo[CCHCHCHCH]* → cyclo[CCCHCHCH]* + H*", "times": "1/3", "values": "as above"}, {"step": "(Cp)* + H* → CpH*", "times": "2/3", "values": "as above"}, {"step": "CpH* → CpH(g)", "times": "2/3", "values": "as above"}, {"step": "NO* → N* + O*", "values": "as above"}, {"step": "2 N* → N2*", "times": "1/2", "rev-vdW-DF2": [1.13, 2.21, -10.1, -6.0, -3.1], "r²SCAN+rVV10": [1.26, 2.37, -11.8, -7.4, -4.3], "optB88-vdW": [1.23, 2.24, -10.4, -6.2, -3.3], "RPBE": [1.17, 2.2, -9.9, -5.9, -3.0], "bonds_at_the_saddle": "N–N 2.04 Å", "log10_prefactor": 13.4}, {"step": "N2* → N2(g)", "times": "1/2", "rev-vdW-DF2": [0.29, 0.29, 13.0, 13.1, 13.1], "r²SCAN+rVV10": [0.42, 0.42, 12.9, 13.1, 13.1], "optB88-vdW": [0.25, 0.25, 13.0, 13.1, 13.1], "RPBE": [-0.59, 0.0, 13.0, 13.1, 13.1], "log10_prefactor": 15.6}]}, "by_thermodynamics": {"about": "Each reactant's most favourable overall reaction by itself or with the film, whatever its rate, among the calculated solids and this network's gases, by rev-vdW-DF2's free energy at 300 °C.", "NiCp(NO)": {"reaction": "27/2 NiSi(s) + NiCp(NO)(g) → 29/4 Ni2Si(s) + 1/4 Si3N4(s) + 1/2 SiO2(s) + 5 SiC(s) + 5/2 H2(g)", "electronic energy, and free energy at 200, 300 and 400 °C with each gas at 1 bar, in eV": {"rev-vdW-DF2": [-8.32, -9.11, -9.18, -9.25], "r²SCAN+rVV10": [-9.8, -10.59, -10.66, -10.72], "optB88-vdW": [-8.98, -9.77, -9.84, -9.9], "RPBE": [-5.87, -6.66, -6.74, -6.8]}, "agreement": "The functionals agree on the sign at 300 °C, where they differ by up to 3.92 eV, or 43% of its mean size."}, "SiH3CH3": {"reaction": "SiH3CH3(g) → SiC(s) + 3 H2(g)", "electronic energy, and free energy at 200, 300 and 400 °C with each gas at 1 bar, in eV": {"rev-vdW-DF2": [-0.01, -1.2, -1.38, -1.57], "r²SCAN+rVV10": [0.08, -1.11, -1.29, -1.48], "optB88-vdW": [0.03, -1.17, -1.35, -1.53], "RPBE": [0.6, -0.59, -0.77, -0.96]}, "agreement": "The functionals agree on the sign at 300 °C, where they differ by up to 0.61 eV, or 51% of its mean size."}}, "decomposition_in_the_gas": {"method": "Single points in Gaussian bases in our DFT code, on PBE0-D3(BJ) structures, for the single steps that a search with the learned potential OrbMol-v2 found likeliest. Saddles have transition-state theory's rates, and bonds that break without one a ceiling, from rejoining at every collision. The rates are for 10 Pa of the vapour in 100 Pa of N2, and are forward ones alone, so less is lost where the products rejoin. Surfaces, chains and routes of several steps aren't counted, and can be far faster. Against 5 measured rates of silanes' and aluminium alkyls' eliminations at high pressure, the rates were off by a mean factor of 18.1 in ωB97M-V, 19.8 in PBE0-D3(BJ) and 86.0 in r²SCAN-D4. As free-energy barriers, in ωB97M-V, 8 differences between them of over 0.2 eV (0.68 on average) were 29% off, and 100% had the right sign. So ωB97M-V missed our pass mark (tenfold, with differences under 50% off and 85% right in sign). No transition metal's rate was checked, nor the slowing at low pressure. These rates aren't in the simulation.", "NiCp(NO)": {"fastest_at_400_°C": "NiCp(NO) → NiCp + NO", "doubts": ["Some of these results are doubtful; see the notes after them."], "log10 of a ceiling on the calculated channels' forward rate per second at 200, 300 and 400 °C": {"ωB97M-V": [-5.5, -1.3, 1.3], "PBE0-D3(BJ)": [-10.2, -5.0, -1.4], "r²SCAN-D4": [-22.2, -14.8, -9.7], "ωB97M(2)": [-17.9, -11.3, -6.7], "CCSD(T)": [-17.3, -10.8, -6.3]}, "notes_on_the_results": {"doubts": ["ωB97M-V's energy of NiCp(NO) → NiCp + NO is 108 kJ/mol below CCSD(T)'s 351 (both electronic), so the main value is unsure."]}}, "SiH3CH3": {"fastest_at_400_°C": "SiH3CH3 → SiHCH3 + H2", "doubts": ["This molecule is one of the check's. At 915 °C and high pressure, ωB97M-V's rate for single molecules is 1.8 times too slow."], "log10 of the calculated channels' forward rate per second at 200, 300 and 400 °C": {"ωB97M-V": [-14.1, -9.2, -5.7], "PBE0-D3(BJ)": [-12.9, -8.2, -4.9], "r²SCAN-D4": [-12.6, -7.9, -4.7], "ωB97M(2)": [-15.1, -10.0, -6.4], "CCSD(T)": [-14.6, -9.5, -6.0]}}}}, "simulated_growth": {"about": "Simulated every 25 °C. Growth is the metal's atoms a nm² in the last cycle, and counts from 0.15. It's unlimited, as in chemical vapour deposition, if it's over 30 or if a dose of the precursor by itself still deposits over a quarter as much after 200 to 1,900 s of it, on the shared steps, which lack any traps or routes that this cycle's add. That deposit may then still be changing, by tenfold or more. What one reactant deposits otherwise is named at about that share, and etching is a net loss of the metal. Such rates assume an endless supply of gas. Self-limited growth needn't be saturated, since the cycle may clear the residues that stop a reactant by itself. A window is where growth is self-limited, the metal's share of the deposit is within 9 at.% of the film's, the precursor doesn't go on depositing with its residues, and no foreign solid is named. One is named only if it's favoured at the end of every dose (in unlimited growth, of the precursor's), among the elements and the incomplete set of compounds, nearly all binary, that were calculated. The face also has to hold over one atom a nm² of each of its foreign elements, even if only in whole ligands, so a solid may be favoured within a window too. Of several, the one that gains most for each of its atoms is named, though another may be more stable. Where the cycles swing, and no solid passes that test in all of them, one that passes it in over half of them is named. Wherever growth passed those tests as self-limited, up to five cycles were also run with the precursor's dose 100 times as long, and likewise with that of any co-reactant with Al or Zn. The precursor's part of a deposit is its metal, and that co-reactant's is all the rest. Unless that part was then under 4.5 atoms a nm², or under 7.5 times the usual growth, whole runs followed with the dose 10 and 100 times as long, and one that swings gives its mean. A rise from one length to the next is steep if each usual dose's length adds over 0.15 atoms a nm², and over a quarter of the usual growth. Growth doesn't count as self-limited where that part passes 45 atoms a nm² (80 for the precursor on a metal, with a co-reactant of Si or B, or with one of Al or Zn where the precursor alone deposits under 0.15) with or after a steep rise, even if it then levels off. Where the hundredfold dose gave under 45, but over 13.5 and over 22.5 times the usual growth, a dose 1,000 times as long was run too, which counts only if its own rise is steep. All those runs start from the clean face, which a longer dose can poison sooner, so a rise can be missed. The amounts are given up to 400 °C, and not for the further runs. All four functionals put every checked deposition from a halide, a carbonyl or RuO4 too far uphill, by about half of its enthalpy's mean size, so a lack of growth, or etching, may be false even where they agree.", "doubt": "The precursor's carbon has no sink in the model's main runs, so any that stays shuts the face, and limits the growth by assumption. A lack of deposition by the precursor alone, or a window's upper end, is therefore no sign that it's stable. In the other limit, if its carbon can also become graphite with no barrier, which may be too easy, the precursor alone still stops up to 650 °C in rev-vdW-DF2. Other residues, or fragments that don't reach bare C, can still shut the face, so that is no sign of stability either. Near or below the simulated amounts of N* and O*, DFT's layers rebuild the face or react, so their saturation is unsure, and a real face may go on reacting.", "rev-vdW-DF2": {"outcomes": {"50 to 100 °C": "no growth of NiSi, with solid Si3N4 favoured", "125 °C": "no growth of NiSi, with solid C favoured", "150 to 175 °C": "no growth of NiSi, with solid Si3N4 favoured", "200 to 350 °C": "no growth of NiSi, with solid C favoured", "375 to 400 °C": "no growth of NiSi, with solid SiO2 favoured", "425 °C": "no growth of NiSi, with solid SiC favoured", "450 °C": "no growth of NiSi, with solid SiO2 favoured", "475 to 575 °C": "no growth of NiSi, with solid C favoured", "600 to 650 °C": "self-limited growth, off the film's composition, with solid C favoured"}, "°C": [100, 150, 200, 250, 300, 350, 400], "Ni in a cycle": [0, 0, 0, 0.014, 0.011, 0.0062, 0], "Si in a cycle": [0, 0, 0, 0, 0.021, 0.012, 0], "Ni from the precursor alone, with no sink for its carbon": [0, 0, 0, 0.013, 0, 0, 0], "Ni from the precursor alone, if its residues can form solids, and its carbon graphite, with no barrier": [0, 0, 0, 0.013, 0, 0, 0], "still_changing_in_the_last_cycle": "175, 275 to 375 and 475 °C", "earlier_cycles_that_did_grow_where_the_last_doesn't,_if_ten_or_more": {"350 °C": 14, "375 °C": 14, "400 °C": 10}, "where_the_layer_swings_from_cycle_to_cycle_so_that_the_last_ones'_mean_is_given": "600 to 650 °C", "C left in broken ligands by its first dose": [3.5, 14, 14, 16, 18, 19, 23], "at_400_°C_where_the_cycles_give_no_growth": {"left_on_each_nm2": {"Si*": 13, "cyclo[CCCHCHCH]*": 3.5, "O*": 1.7}, "most_limiting_step": "CHCHCH* → C2H2* + CH*, in the dose and purge of SiH3CH3. Its barrier on the bare face is 1.60 eV. Made ten times faster both ways, it raises the growth a few cycles later from 9.6e-05 to 0.00018, the most of 2 tried that pile up no residue. Over the last 20 of 200 more cycles the mean growth is 0.00027 with that haste, and 7.6e-05 without."}}, "r²SCAN+rVV10": {"outcomes": {"50 to 225 °C": "no growth of NiSi, with solid Si3N4 favoured", "250 to 400 °C": "no growth of NiSi, with solid C favoured", "425 to 525 °C": "no growth of NiSi, with solid SiO2 favoured", "550 °C": "self-limited growth, off the film's composition, with solid C favoured", "575 °C": "no growth of NiSi, with solid C favoured", "600 to 650 °C": "self-limited growth, off the film's composition, with solid C favoured"}, "°C": [100, 150, 200, 250, 300, 350, 400], "Ni in a cycle": [0, 0, 0.012, 0, 0.0082, 0.0054, 0], "Si in a cycle": [0, 0, 0.011, 0, 0, 0.034, 0], "Ni from the precursor alone, with no sink for its carbon": [0, 0, 0, 0, 0.015, 0, 0], "Ni from the precursor alone, if its residues can form solids, and its carbon graphite, with no barrier": [0, 0, 0, 0, 0.015, 0, 0], "still_changing_in_the_last_cycle": "75, 200 to 225 and 375 to 400 °C", "where_the_layer_swings_from_cycle_to_cycle_so_that_the_last_ones'_mean_is_given": "525 to 550 °C", "C left in broken ligands by its first dose": [1.2, 14, 14, 16, 18, 19, 20], "at_400_°C_where_the_cycles_give_no_growth": {"left_on_each_nm2": {"Si*": 11, "O*": 8.4, "cyclo[CCCHCHCH]*": 1.8, "SiCH3*": 0.64}, "most_limiting_step": "The face is still slowly filling with O, of which the doses remove less than they bring."}}, "optB88-vdW": {"outcomes": {"50 to 225 °C": "no growth of NiSi, with solid Si3N4 favoured", "250 to 375 °C": "no growth of NiSi, with solid C favoured", "400 to 475 °C": "no growth of NiSi, with solid SiO2 favoured", "500 °C": "self-limited growth, off the film's composition, with solid SiO2 favoured", "525 to 575 °C": "no growth of NiSi, with solid C favoured", "600 to 650 °C": "self-limited growth, off the film's composition, with solid C favoured"}, "°C": [100, 150, 200, 250, 300, 350, 400], "Ni in a cycle": [0, 0, 0.015, 0, 0, 0, 0], "Si in a cycle": [0, 0, 0.009, 0, 0, 0.017, 0], "Ni from the precursor alone, with no sink for its carbon": [0, 0, 0, 0.015, 0, 0, 0], "Ni from the precursor alone, if its residues can form solids, and its carbon graphite, with no barrier": [0, 0, 0, 0.015, 0, 0, 0], "still_changing_in_the_last_cycle": "225 to 250, 375 to 400 and 525 °C", "earlier_cycles_that_did_grow_where_the_last_doesn't,_if_ten_or_more": {"75 °C": 12}, "where_the_layer_swings_from_cycle_to_cycle_so_that_the_last_ones'_mean_is_given": "600 to 650 °C", "C left in broken ligands by its first dose": [7.1, 14, 14, 16, 18, 20, 22], "at_400_°C_where_the_cycles_give_no_growth": {"left_on_each_nm2": {"O*": 7.9, "SiCH3*": 4.3, "Si*": 3.3, "cyclo[CCCHCHCH]*": 1.9}, "most_limiting_step": "None was confirmed. Making CH3* → CH2* + H* ten times faster both ways raises the growth a few cycles later from 0.00039 to 0.00076, the most of 1 tried that pile up no residue, but that gain fades. Over the last 20 of 200 more cycles the mean growth is 0.00029 with that haste, and 0.00022 without. No other step was followed so long."}}, "RPBE": {"outcomes": {"50 to 275 °C": "no growth of NiSi, with solid Si3N4 favoured", "300 to 325 °C": "no growth of NiSi, with solid C favoured", "350 to 525 °C": "no growth of NiSi, with solid SiO2 favoured", "550 to 650 °C": "no growth of NiSi, with solid C favoured"}, "°C": [100, 150, 200, 250, 300, 350, 400], "Ni in a cycle": [0, 0, 0, 0, 0.012, 0.04, 0], "Si in a cycle": [0, 0, 0, 0, 0.019, 0.047, 0.053], "Ni from the precursor alone, with no sink for its carbon": [0, 0.011, 0, 0.011, 0.0073, 0.0072, 0], "Ni from the precursor alone, if its residues can form solids, and its carbon graphite, with no barrier": [0, 0.011, 0, 0.011, 0.0073, 0.0072, 0], "still_changing_in_the_last_cycle": "125, 325 to 375, 450 and 525 to 550 °C", "C left in broken ligands by its first dose": [0.011, 0.55, 8.1, 14, 14, 15, 14], "at_400_°C_where_the_cycles_give_no_growth": {"left_on_each_nm2": {"O*": 6.2, "Si*": 2.5, "cyclo[CCCHCHCH]*": 1.0, "SiCH3*": 0.27}, "most_limiting_step": "The face is still slowly filling with O, of which the doses remove less than they bring."}}, "rev-vdW-DF2, if every adsorbate crowds every other": {"50 to 250 °C": "no growth of NiSi, with solid Si3N4 favoured", "275 to 425 °C": "no growth of NiSi, with solid C favoured", "450 °C": "no growth of NiSi, with solid SiO2 favoured", "475 °C": "no growth of NiSi, with solid C favoured", "500 to 525 °C": "self-limited growth, off the film's composition, with solid C favoured", "550 °C": "unlimited growth, off the film's composition, with solid C favoured; the precursor by itself deposits more if its residues can form Ni3C (which is unstable to its elements at 300 °C, and so stands for an impure film)", "575 °C": "self-limited growth, with solid C favoured", "600 °C": "self-limited growth, with solid SiO2 favoured; a dose converts or removes nearly all of the main solid within reach, so the amounts may depend on that assumed depth", "625 to 650 °C": "self-limited growth, off the film's composition; a dose converts or removes nearly all of the main solid within reach, so the amounts may depend on that assumed depth"}}, "one_simulated_cycle": {"about": "The mean of the last 28 of the 100 cycles, which swing, of rev-vdW-DF2's simulation at 600 °C, on each nm². Only the largest amounts are given.", "doses": [{"dose": "NiCp(NO)", "gases_given_off_less_taken_up": {"NiCp(NO)(g)": -0.17, "CO(g)": 0.17, "HCN(g)": 0.12, "C2H2(g)": 0.093, "H2(g)": 0.045, "N2(g)": 0.027}, "left_after_its_purge": {"Si*": 13, "cyclo[CCCHCHCH]*": 3.8, "C2*": 0.2, "cyclo[CH(Si)CHCHCHCH]*": 0.08}, "change_in_solids": {"NiSi2(s)": 0.16}}, {"dose": "SiH3CH3", "gases_given_off_less_taken_up": {"H2(g)": 0.53, "SiH3CH3(g)": -0.34, "CH3(g)": 0.34, "C2H2(g)": 0.079, "CpH(g)": 0.042}, "left_after_its_purge": {"Si*": 13, "cyclo[CCCHCHCH]*": 3.8, "C2*": 0.25}, "change_in_solids": {}}]}, "simulated_window_up_to_400_°C": {"rev-vdW-DF2": "none", "r²SCAN+rVV10": "none", "optB88-vdW": "none", "RPBE": "none", "agreement": "No functional has one.", "rev-vdW-DF2, if every adsorbate crowds every other": "none"}}